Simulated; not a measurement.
{"formula": "Ge2ON2", "space_group": "Imm2", "property": "piezoelectric response", "method": {"name": "r²SCAN, from the Berry phases and stresses of strained cells, the Born charges and the vibrations at Γ, at 0 K", "program": "dft", "known_error": "In our tests of r²SCAN on three crystals like wurtzite, d₃₃ was 2 to 20% from the measured one, and a soft crystal's coefficients, or those whose electrons' and atoms' parts largely cancel, can be much further off."}, "notes": ["The coefficients are the independent ones of one domain, in Voigt's notation, with x along a and y in the plane of a and b. e is for a held strain, and d for a free crystal. Both change sign in the inverted crystal.", "The remaining notes are on the crystal's structure and ground state.", "The gap in r²SCAN is typically 20 to 30% too narrow, by our tests."], "caution": "The crystal's structure or ground state is in some doubt; see the notes after the results.", "structure": {"cell": {"a": 3.067, "b": 9.223, "c": 4.873}, "sites": [["Ge", "4d", 0, 0.1756, 0], ["O", "2a", 0, 0, 0.1405], ["N", "4d", 0, 0.2948, 0.3039]], "relaxed_in": "r²SCAN", "starting_structure": "a calculated one from the Alexandria database"}, "values": {"largest_longitudinal_e_C_per_m2": 0.39, "largest_longitudinal_d_pC_per_N": 3.3, "largest_shear_d_pC_per_N": 7.6, "size_of_hydrostatic_d_pC_per_N": 0.1, "largest_longitudinal_g_mV_m_per_N": 53.3, "largest_thickness_coupling_k2_percent": 1.5, "largest_shear_thickness_coupling_k2_percent": 5.2, "largest_clamped_film_e31f_C_per_m2": 0.38, "largest_harvesting_figure_GPa": 2.4, "e_C_per_m2": {"e15": 0.18, "e24": 0.42, "e31": -0.13, "e32": 0.2, "e33": -0.06}, "d_pC_per_N": {"d15": 2.0, "d24": 7.6, "d31": -0.2, "d32": 1.3, "d33": -1.0}, "elastic_constants_GPa": {"C11": 354, "C12": 1.9, "C13": 45.2, "C22": 177, "C23": 41.4, "C33": 109, "C44": 55.3, "C55": 92.8, "C66": 21.8}}, "ground_state": {"method": "r²SCAN", "program": "dft", "energy_above_hull_meV_per_atom": 31, "magnetic_order": "none"}, "notes_on_the_results": {"notes": ["The longitudinal e is largest in size along (x, y, z) = (0.00, 0.83, 0.56), at +0.39 C/m². Of that, −0.56 comes from the electrons with the atoms held, and +0.95 from the atoms' shifts, to which the vibration at 791 cm⁻¹ (47% N, 42% O and 11% Ge, by kinetic energy) gives +0.51.", "A plate's most nearly longitudinal thickness vibration has a coupling k² of up to 1.5%, with the plate's normal along (x, y, z) = (0.00, 0.79, 0.62). Along it, the static permittivity with the cell held is 6.7, and the stiffness against stretching is 156 GPa. A shear thickness vibration's k² is up to 5.2%, with the normal along b. Its motion is along (x, y, z) = (0.00, 0.00, 1.00), with an e of 0.42 C/m² in size and a stiffness at zero field of 55.3 GPa. The static permittivity along that normal is 6.7.", "In a film that its substrate holds in the plane, the transverse coefficient e₃₁,f, which is the charge on its faces for a stretch in the plane, is up to 0.38 C/m² in size, with the film's normal along (x, y, z) = (0.00, 0.80, 0.60). With that normal, e₃₁,f is −0.38 C/m² for a stretch along (x, y, z) = (0.00, −0.60, 0.80), against −0.14 for one across that. Of the −0.38, +0.24 comes from the electrons with the atoms held, and −0.62 from the atoms' shifts, to which the vibration at 791 cm⁻¹ (47% N, 42% O and 11% Ge, by kinetic energy) gives −0.58. The harvesting figure e₃₁,f²/ε is up to 2.4 GPa, with the normal along (x, y, z) = (0.00, 0.80, 0.60), where the film's relative permittivity is 6.8.", "In size, the largest longitudinal d is 3.3 pC/N, along (x, y, z) = (0.00, 0.84, 0.55). The largest voltage coefficient g of a plate with electrodes on its faces, which is d over the free crystal's permittivity, both along its normal, is 53.3 mV m/N, along (x, y, z) = (0.00, 0.83, 0.55). The largest shear coefficient of any cut is 7.6 pC/N in size, with the field along b, and the shear in a plane that contains the field. The hydrostatic coefficient, which is the polarisation that an equal pressure on all sides gives, is 0.1 pC/N in size. For a field along the polar axis, in whichever sense gives the larger result, the least of the three principal strain coefficients is −1.0 pC/N.", "The remaining notes are on the crystal's structure and ground state.", "Another structure of this formula, a measured one (COD 1001224) in space group Cmc2_1, lies 26 meV per atom below the crystal."]}, "run_times": {"this_property": ["r²SCAN DFPT Γ-point phonons, permittivity and Born charges with their ground state (5 atoms, 128 k-points, further k-points of its own for the field's response): 35 s on 4 vCPUs (Intel Xeon).", "r²SCAN single point with Berry-phase polarisation, 7 runs (5 atoms, 500 k-points): 14 to 19 s each on 4 vCPUs (Intel Xeon), summing to 2.0 min.", "Together these used 10 vCPU-minutes."]}}